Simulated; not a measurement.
{"material": "amorphous SiO₂/largely crystalline HfO₂ with an oxide layer of 50% Ag and 50% Ba", "family": "dipole layers between amorphous silica and largely crystalline hafnia", "design": {"dopant": "Ag", "codopant": "Ba", "share": 50}, "added_cations_1e14_per_cm2": {"Ag": 3.63, "Ba": 3.63}, "method": "Learned potentials made this structure. NEP89 quenched the two films, and PET-MAD relaxed them, and then, with every mass set to 25 u, melted the middle of the stack at 5000 K, held it at 3200 K for 4.5 ps, cooled it to 1400 K in 9 ps and then to 100 K, and relaxed it. r²SCAN at 500 eV (PAW, Γ point, dipole correction) then relaxed it for up to 12 steps, towards 0.12 eV/Å. Atoms tagged 0 stayed where the potentials put them, and those tagged 2 moved as one body. The undoped stacks' and crystalline oxides' values were calculated beforehand in the DFT code, with the same PAW files. A threshold shift is the vacuum step of a blank, which is the same stack with a layer of HfO₂, less this stack's.", "check_against_measurements": "This method missed its check: for six elements, differences between mean shifts were 0.32 V off, where 0.25 was allowed and predicting no change gives 0.44. That supports a large change's direction, and not its size. The other quantities are unchecked. No measured shift was compared for Ag. No measured shift was compared for Ba.", "limits": "There is no silicon channel, gate metal or fixed charge, and the layer was put at the interface by hand. The potentials have no explicit long-range electrostatics. PET-MAD's energies favour large dipoles more than r²SCAN's do, so it probably exaggerates differences between layers. The slab's free faces can set its gap. The melt's height is fixed by an assumed volume for each oxide, which the added thickness mostly repeats.", "note": "This is one small glass. Its step scatters from glass to glass by 0.6 to 1.2 V, depending on the layer, so only the mean of many is a prediction. A state's shares are as the DFT code divides it among the atoms, and another division would give other shares.", "zero_of_the_shifts": "The blank only adds HfO₂ to HfO₂, which should shift nothing, yet its vacuum step lies 0.26 ± 0.05 V from that of the stack with no layer, for an unknown cause. So the zero of these shifts is unsure by about that much, and those from the blank were mostly more negative than the measured ones.", "threshold_shift_of_all_cells_V": {"mean": -1.157, "standard_error": 0.089, "cells": 121, "mean_from_the_stack_with_no_layer": -0.899}, "r2SCAN": {"vacuum_step_hafnia_less_silica_eV": -1.496, "slab_gap_eV": 1.977, "highest_filled_state_shares": {"O": 0.4, "Si": 0.01, "Hf": 0.02, "Ba": 0.01, "Ag": 0.56}, "lowest_empty_state_shares": {"O": 0.31, "Si": 0.03, "Hf": 0.0, "Ba": 0.04, "Ag": 0.62}, "threshold_shift_V": -0.005, "largest_force_left_eV_per_angstrom": 0.09, "dopants": {"Ag": {"effective_coordination_number": 2.91, "oxygen_bond_angstrom": 2.279, "share_of_its_oxygens_on_Si": 0.8, "share_of_its_oxygens_on_Hf": 0.2}, "Ba": {"effective_coordination_number": 5.11, "oxygen_bond_angstrom": 2.678, "share_of_its_oxygens_on_Si": 0.56, "share_of_its_oxygens_on_Hf": 0.44}}, "Si_O_Si_bridges": 44, "oxygens_on_one_Si": 9, "O_O_bonds": 0}, "structure_from_the_learned_potentials": {"cell_angstrom": [10.5, 10.5, 29.0], "elements": "O Si O O O O Si O O O Si O O O Si O O Si O Si O Si O O O Si O Si Si O Si Si O O O O Si O O O O O Si O O O O O Si Si Si Si O O O O O O O O Si O O Si Si Si O O Si O Si O O Hf O Hf Hf Hf Hf O Hf O Hf Hf O O Hf O Hf O Hf O Hf O O Hf O O O Hf O Hf O O O O O O O O O O Hf O O O O O O O O O O O Hf Hf Hf O Hf O O Hf O O O O Hf O Hf O Hf O O O Ba Ag O O Ag Ba O Ba O Ag Ag O Ba O", "tags": "01010000100110100100010101110100001000111101111011010101101111101001001111221122122112121211222211111221222112212122211112221221111212111222212111111111111111", "positions_angstrom": [[2.121, 7.28, 5.166], [6.433, 8.994, 9.874], [10.264, 1.556, 7.9], [3.156, 2.3, 11.938], [2.691, 8.242, 7.655], [8.355, 8.876, 6.72], [4.831, 10.38, 6.049], [0.05, 10.174, 5.94], [5.86, 1.587, 11.911], [6.27, 8.581, 8.288], [0.687, 0.964, 6.677], [1.34, 5.686, 11.988], [1.436, 2.615, 9.844], [10.127, 7.461, 5.537], [8.663, 3.768, 10.385], [0.096, 8.623, 7.952], [5.405, 4.219, 6.315], [4.813, 5.192, 10.052], [1.073, 3.748, 7.505], [0.381, 2.865, 8.66], [3.674, 9.359, 5.471], [9.92, 1.981, 12.437], [3.021, 3.514, 5.642], [7.467, 7.882, 10.474], [0.8, 4.905, 5.182], [4.082, 8.014, 14.777], [7.522, 8.284, 16.03], [4.742, 2.821, 12.018], [0.868, 6.426, 5.749], [4.977, 3.694, 10.644], [1.425, 3.586, 5.93], [3.498, 0.993, 8.272], [4.831, 1.484, 5.575], [4.603, 10.494, 7.642], [7.095, 10.466, 10.144], [6.742, 6.724, 6.558], [9.913, 8.779, 6.49], [4.023, 2.496, 7.874], [3.127, 0.765, 9.817], [3.225, 5.527, 10.061], [8.565, 1.066, 12.112], [7.994, 5.226, 10.448], [6.857, 8.356, 6.802], [3.163, 7.495, 11.756], [9.573, 3.413, 11.699], [9.65, 3.782, 9.131], [5.643, 6.137, 11.089], [1.055, 6.288, 7.368], [2.25, 6.464, 10.938], [6.161, 8.422, 16.788], [1.317, 7.613, 8.258], [7.234, 6.457, 11.232], [0.813, 2.128, 5.527], [7.854, 6.535, 12.709], [2.126, 0.716, 7.419], [2.868, 10.062, 12.066], [0.743, 1.148, 11.734], [6.137, 9.443, 5.806], [7.589, 2.571, 10.206], [1.334, 7.352, 9.86], [3.98, 8.896, 11.959], [10.329, 2.276, 13.949], [4.743, 8.711, 13.401], [5.452, 5.758, 6.929], [7.253, 1.261, 11.111], [3.242, 7.932, 6.137], [4.287, 6.706, 6.322], [5.036, 9.008, 10.707], [4.372, 2.923, 6.331], [5.309, 5.519, 8.535], [2.16, 1.572, 10.893], [4.812, 8.897, 16.015], [7.89, 4.936, 16.27], [8.019, 5.553, 18.165], [2.597, 3.322, 21.813], [4.347, 4.736, 22.299], [4.301, 5.824, 18.574], [9.682, 3.06, 19.665], [4.347, 9.983, 22.313], [6.102, 5.848, 22.019], [6.07, 8.321, 19.788], [9.596, 3.318, 21.817], [0.847, 4.733, 22.299], [2.585, 8.456, 19.669], [7.86, 1.93, 20.097], [2.597, 0.596, 22.017], [9.576, 8.18, 19.7], [4.346, 8.609, 23.784], [0.622, 0.284, 18.202], [7.843, 3.36, 23.772], [4.424, 0.523, 18.114], [5.841, 7.161, 17.837], [9.598, 2.067, 23.401], [2.596, 8.57, 21.829], [4.344, 3.364, 23.77], [0.848, 9.982, 22.313], [0.705, 10.468, 16.324], [4.393, 7.161, 20.053], [0.868, 4.426, 20.178], [0.922, 5.77, 18.164], [4.214, 2.011, 19.475], [7.849, 4.734, 22.303], [0.847, 6.168, 23.83], [7.744, 9.689, 20.218], [4.348, 0.925, 23.83], [6.094, 3.324, 21.815], [6.095, 8.571, 21.83], [7.741, 7.142, 19.714], [0.873, 5.847, 16.244], [0.848, 0.924, 23.831], [0.85, 3.362, 23.77], [5.96, 4.533, 18.183], [2.598, 7.315, 23.408], [9.585, 6.902, 18.022], [7.853, 6.168, 23.833], [9.597, 0.591, 22.022], [6.099, 0.596, 22.019], [9.731, 4.388, 18.204], [2.715, 4.483, 18.153], [6.324, 1.702, 18.08], [0.788, 9.693, 20.118], [9.598, 5.846, 22.015], [9.595, 8.567, 21.828], [4.347, 6.169, 23.828], [6.127, 3.118, 19.66], [7.846, 9.981, 22.315], [6.098, 2.072, 23.4], [6.209, 9.623, 18.013], [2.589, 3.245, 19.737], [7.862, 4.415, 20.0], [1.096, 1.986, 19.342], [2.598, 2.072, 23.399], [4.458, 9.714, 20.114], [2.596, 5.848, 22.014], [2.73, 7.063, 18.128], [4.372, 4.483, 20.196], [7.879, 0.518, 18.68], [7.848, 0.922, 23.834], [9.599, 7.314, 23.408], [0.848, 8.609, 23.784], [6.099, 7.317, 23.41], [0.868, 7.207, 19.775], [7.843, 8.608, 23.786], [2.627, 10.012, 18.304], [2.427, 5.233, 14.334], [9.881, 6.143, 12.436], [2.496, 8.229, 14.753], [4.802, 3.522, 13.444], [6.852, 6.296, 14.686], [10.16, 8.141, 15.729], [9.42, 9.573, 18.242], [5.852, 3.22, 15.75], [9.455, 1.626, 18.148], [0.864, 9.21, 11.342], [9.3, 3.718, 15.189], [4.554, 6.478, 15.006], [2.399, 0.527, 14.573], [4.002, 1.415, 16.49]]}, "structure_after_r2SCAN": {"cell_angstrom": [10.5, 10.5, 29.0], "elements": "O Si O O O O Si O O O Si O O O Si O O Si O Si O Si O O O Si O Si Si O Si Si O O O O Si O O O O O Si O O O O O Si Si Si Si O O O O O O O O Si O O Si Si Si O O Si O Si O O Hf O Hf Hf Hf Hf O Hf O Hf Hf O O Hf O Hf O Hf O Hf O O Hf O O O Hf O Hf O O O O O O O O O O Hf O O O O O O O O O O O Hf Hf Hf O Hf O O Hf O O O O Hf O Hf O Hf O O O Ba Ag O O Ag Ba O Ba O Ag Ag O Ba O", "tags": "01010000100110100100010101110100001000111101111011010101101111101001001111221122122112121211222211111221222112212122211112221221111212111222212111111111111111", "positions_angstrom": [[2.121, 7.28, 5.166], [6.346, 9.027, 9.858], [10.264, 1.556, 7.9], [3.028, 2.206, 11.959], [2.691, 8.242, 7.655], [8.355, 8.876, 6.72], [4.831, 10.38, 6.049], [0.05, 10.174, 5.94], [5.743, 1.594, 11.85], [6.27, 8.581, 8.288], [0.687, 0.964, 6.677], [1.313, 5.68, 11.941], [1.372, 2.419, 9.847], [10.127, 7.461, 5.537], [8.603, 3.792, 10.315], [0.096, 8.623, 7.952], [5.405, 4.219, 6.315], [4.747, 5.18, 10.02], [1.073, 3.748, 7.505], [0.381, 2.865, 8.66], [3.674, 9.359, 5.471], [9.822, 2.005, 12.376], [3.021, 3.514, 5.642], [7.322, 7.912, 10.538], [0.8, 4.905, 5.182], [3.663, 8.196, 14.494], [7.192, 8.244, 15.519], [4.586, 2.79, 11.926], [0.868, 6.426, 5.749], [4.801, 3.656, 10.556], [1.425, 3.586, 5.93], [3.498, 0.993, 8.272], [4.831, 1.484, 5.575], [4.603, 10.494, 7.642], [7.034, 10.485, 10.134], [6.742, 6.724, 6.558], [9.913, 8.779, 6.49], [4.023, 2.496, 7.874], [3.274, 0.837, 9.811], [3.184, 5.607, 10.013], [8.41, 1.139, 12.141], [7.947, 5.263, 10.349], [6.857, 8.356, 6.802], [3.034, 7.616, 11.672], [9.477, 3.446, 11.652], [9.644, 3.794, 9.107], [5.586, 6.064, 11.103], [1.055, 6.288, 7.368], [2.189, 6.504, 10.899], [5.897, 8.291, 16.386], [1.317, 7.613, 8.258], [7.17, 6.433, 11.207], [0.813, 2.128, 5.527], [7.822, 6.454, 12.676], [2.126, 0.716, 7.419], [2.479, 10.147, 11.645], [0.54, 1.072, 11.699], [6.137, 9.443, 5.806], [7.511, 2.602, 10.157], [1.246, 7.359, 9.848], [3.734, 9.07, 11.733], [10.306, 2.321, 13.858], [4.327, 9.134, 13.25], [5.452, 5.758, 6.929], [7.153, 1.303, 11.072], [3.242, 7.932, 6.137], [4.287, 6.706, 6.322], [4.888, 9.095, 10.586], [4.372, 2.923, 6.331], [5.309, 5.519, 8.535], [2.104, 1.302, 10.915], [4.474, 8.895, 15.82], [7.637, 4.924, 15.841], [7.814, 5.363, 17.764], [2.41, 3.056, 21.378], [4.161, 4.47, 21.864], [4.114, 5.588, 18.14], [9.474, 2.852, 19.236], [4.16, 9.717, 21.878], [5.915, 5.582, 21.584], [5.861, 8.09, 19.362], [9.409, 3.052, 21.382], [0.66, 4.467, 21.864], [2.402, 8.236, 19.227], [7.644, 1.69, 19.707], [2.41, 0.33, 21.582], [9.376, 7.957, 19.274], [4.159, 8.343, 23.349], [0.411, 0.086, 17.819], [7.657, 3.094, 23.337], [4.222, 0.295, 17.615], [5.604, 6.977, 17.374], [9.411, 1.801, 22.966], [2.41, 8.304, 21.394], [4.157, 3.098, 23.335], [0.662, 9.715, 21.878], [0.401, 10.364, 15.946], [4.206, 6.906, 19.623], [0.678, 4.206, 19.731], [0.722, 5.557, 17.765], [4.017, 1.768, 19.027], [7.662, 4.468, 21.867], [0.66, 5.902, 23.395], [7.574, 9.426, 19.805], [4.161, 0.659, 23.394], [5.908, 3.057, 21.38], [5.908, 8.305, 21.394], [7.526, 6.904, 19.269], [0.642, 5.624, 15.826], [0.661, 0.658, 23.396], [0.663, 3.096, 23.335], [5.784, 4.305, 17.753], [2.411, 7.049, 22.973], [9.395, 6.698, 17.607], [7.666, 5.901, 23.398], [9.41, 0.324, 21.586], [5.913, 0.33, 21.584], [9.517, 4.174, 17.763], [2.521, 4.263, 17.709], [6.147, 1.47, 17.654], [0.596, 9.45, 19.699], [9.412, 5.58, 21.58], [9.409, 8.301, 21.393], [4.161, 5.903, 23.393], [5.916, 2.874, 19.224], [7.659, 9.715, 21.88], [5.911, 1.806, 22.965], [6.046, 9.416, 17.651], [2.411, 3.01, 19.294], [7.673, 4.171, 19.578], [0.901, 1.785, 18.908], [2.412, 1.806, 22.963], [4.253, 9.46, 19.686], [2.409, 5.582, 21.579], [2.541, 6.842, 17.696], [4.183, 4.238, 19.756], [7.685, 0.29, 18.3], [7.661, 0.656, 23.399], [9.412, 7.048, 22.973], [0.661, 8.343, 23.349], [5.912, 7.051, 22.975], [0.679, 6.987, 19.344], [7.656, 8.342, 23.351], [2.418, 9.818, 17.881], [2.405, 4.872, 14.15], [9.854, 6.127, 12.379], [2.097, 8.462, 14.501], [4.706, 3.563, 13.314], [6.298, 6.135, 14.41], [9.881, 8.026, 15.315], [9.225, 9.354, 17.83], [6.071, 2.845, 15.321], [9.237, 1.42, 17.76], [0.346, 9.085, 11.396], [9.436, 4.012, 14.931], [4.136, 6.66, 14.504], [2.055, 0.631, 14.312], [3.818, 1.345, 16.101]]}, "run_times": ["melt and quench of 2 cells with the learned potential PET-MAD, 64 runs (158 atoms): 1,926 to 5,491 s each on 4 vCPUs (AMD EPYC, Intel Xeon).", "r²SCAN relaxation, 122 runs (158 atoms): 113 to 1,238 s each on 16 vCPUs (AMD EPYC, Intel Xeon).", "HSE06 single point, 3 runs (158 atoms): 436 to 869 s each on 16 vCPUs (AMD EPYC, Intel Xeon)."]}